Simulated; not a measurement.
{"formula": "BaMg5Sb4", "space_group": "P-3m1", "property": "lattice thermal conductivity", "of": {"temperature_K": 300}, "method": {"name": "the phonons' Boltzmann equation with three-phonon, four-phonon and isotope scattering, and wave-like tunnelling between branches, on forces from r²SCAN+rVV10", "program": "The DFT code, phono3py 4.13 and FourPhonon 1.3, with our own scripts for the force constants", "known_error": "In our test of r²SCAN near 300 K on 7 crystals with such strongly damped phonons, it was typically a factor of 1.4 from the measured value, and mostly too low."}, "notes": ["Ba and Mg are ordered here on sites with like surroundings, over which a real sample may mix them at random. The conductivity is the ordered model's. Scattering by disorder is left out, so the disordered alloy's may be several times lower, above all where it mixes unlike masses.", "The conductivity is a mean over directions, for the perfect lattice as it is at 0 K, whether or not that survives to this temperature.", "The force constants were fitted to the forces in 96 randomly displaced supercells, with Born charges found by perturbation theory with r²SCAN.", "The strongest bonds set the cubic forces' share, which says little of a loosely held atom.", "The carriers' medians are weighted by the heat that each mode carries, and that of the free path needn't be the product of the other two. These medians follow whichever modes still carry the heat, so more scattering can raise them.", "Branches are counted from the lowest at each wavevector.", "The phonons' mesh has 845 wavevectors, and a listed mode's share of the heat is that of all its equivalent wavevectors together. The modes nearest Γ also stand for the longer waves that the mesh misses, so their shares, and those of the lowest frequencies, depend on the mesh. The four-phonon rates are sampled at random, so the lifetime and share of a mode that is scattered mostly that way can be far off.", "Tunnelling between branches is in the conductivity, and is left out of the shares of the heat and of the medians.", "An element's sites are numbered in the order in which the structure lists them.", "Wavevectors q are in the reciprocal axes of the conventional cell.", "The values leave out spin–orbit coupling.", "The remaining notes are on the crystal's structure and ground state.", "Without spin–orbit coupling, a narrow gap in r²SCAN+rVV10 of a compound of Sb, Te, Hg or Tl can be too wide as well as too narrow.", "With spin–orbit coupling a gap in r²SCAN+rVV10 is usually too narrow, so it needn't be nearer the real one than the gap without."], "caution": "Some of these results are doubtful; see the notes after them.", "structure": {"cell": {"a": 4.663, "c": 15.392}, "sites": [["Ba", "1a", 0, 0, 0], ["Mg", "1b", 0, 0, 0.5], ["Mg", "2d", "1/3", "2/3", 0.2043], ["Mg", "2d", "1/3", "2/3", 0.6674], ["Sb", "2d", "1/3", "2/3", 0.3939], ["Sb", "2d", "1/3", "2/3", 0.8554]], "relaxed_in": "r²SCAN+rVV10", "starting_structure": "a calculated one, made by putting other elements into a structure from the Materials Project or the Crystallography Open Database and relaxing it with the learned potential PET-OMat"}, "values": {"conductivity_W_per_m_K": 1.3, "conductivity_by_axis_W_per_m_K": {"a": 1.2, "b": 1.2, "c": 1.4}, "isotopically_pure_conductivity_W_per_m_K": 1.3, "conductivity_in_100_nm_grains_W_per_m_K": 1.0, "frequency_below_which_heat_is_carried_in_100_nm_grains_cm-1": {"50%": 60, "90%": 117}, "percent_of_heat_by_the_lowest_three_branches_in_100_nm_grains": 40, "lattice_thermal_diffusivity_mm2_per_s": 0.93, "isochoric_heat_capacity_MJ_per_m3_K": 1.36, "heat_carriers": {"median_free_path_nm": 7.2, "median_speed_km_per_s": 1.8, "median_lifetime_ps": 4.4, "percent_of_heat_capacity_that_carries_half_the_heat": 2.3}, "frequency_below_which_heat_is_carried_cm-1": {"50%": 52, "90%": 102}, "percent_of_heat_by_frequency_cm-1": {"0 to 25": 20, "25 to 50": 27, "50 to 75": 26, "75 to 100": 16, "100 to 125": 3, "125 to 150": 0, "150 to 175": 0, "175 to 200": 1, "200 to 225": 3, "over 225": 4}, "percent_of_heat_by_branch": {"1": 13, "2": 19, "3": 17, "4": 9, "5": 8, "6": 5, "7 to 30": 29}, "modes_that_carry_the_most_heat": [{"branch": 2, "at": "q = (1/13, 0, 1/5)", "equivalent_wavevectors": 6, "frequency_cm-1": 19, "speed_km_per_s": 2.3, "lifetime_ps": 88, "percent_of_heat": 7.0}, {"branch": 1, "at": "q = (1/13, 0, 1/5)", "equivalent_wavevectors": 6, "frequency_cm-1": 17, "speed_km_per_s": 2.1, "lifetime_ps": 91, "percent_of_heat": 6.1}, {"branch": 3, "at": "q = (0, 0, 1/5)", "equivalent_wavevectors": 2, "frequency_cm-1": 18, "speed_km_per_s": 4.2, "lifetime_ps": 47, "percent_of_heat": 3.5}, {"branch": 2, "at": "q = (0, 1/13, 2/5)", "equivalent_wavevectors": 6, "frequency_cm-1": 26, "speed_km_per_s": 2.3, "lifetime_ps": 41, "percent_of_heat": 2.5}, {"branch": 3, "at": "q = (1/13, 0, 0)", "equivalent_wavevectors": 6, "frequency_cm-1": 26, "speed_km_per_s": 4.0, "lifetime_ps": 8.1, "percent_of_heat": 2.4}, {"branch": 3, "at": "q = (1/13, 1/13, 2/5)", "equivalent_wavevectors": 12, "frequency_cm-1": 39, "speed_km_per_s": 1.8, "lifetime_ps": 26, "percent_of_heat": 1.7}, {"branch": 2, "at": "q = (2/13, 0, 2/5)", "equivalent_wavevectors": 6, "frequency_cm-1": 35, "speed_km_per_s": 1.8, "lifetime_ps": 35, "percent_of_heat": 1.2}, {"branch": 3, "at": "q = (0, 1/13, 1/5)", "equivalent_wavevectors": 6, "frequency_cm-1": 31, "speed_km_per_s": 3.7, "lifetime_ps": 5.5, "percent_of_heat": 1.1}], "heat_capacity_weighted_anharmonic_linewidth_percent_of_frequency": 4.7, "cubic_forces_at_classical_thermal_displacements_percent_of_harmonic": 22, "four_phonon_percent_of_heat_carrying_phonons_scattering": 17, "tunnelling_percent_of_conductivity": 14}, "ground_state": {"method": "r²SCAN+rVV10", "program": "dft", "energy_above_hull_meV_per_atom": 12, "magnetic_order": "none"}, "notes_on_the_results": {"notes": ["The conductivity would be 20% higher without four-phonon scattering, and 1% higher in the relaxation-time approximation.", "Our own correction for the longest sound waves, which phono3py's mesh samples poorly, gives 7% of the conductivity.", "The grains' walls are taken to scatter every phonon. The conductivity in grains includes 0.17 W/(m K) of tunnelling, which was calculated again with the walls' scattering added to the modes' widths.", "Tunnelling isn't calculated again for the mean values without four-phonon scattering and with one isotope of each element, but is held at 0.17 W/(m K).", "By the fitted force constants, the lowest optical mode at Γ is 45 cm⁻¹, moving the atoms mostly perpendicular to c, with 85% of its kinetic energy on Sb (59% on Sb1 and 26% on Sb2) and 15% on Mg; and the lowest mode of the waves that double the cell, at A, is 18 cm⁻¹, moving the atoms mostly perpendicular to c, with 63% of its kinetic energy on Sb (43% on Sb2 and 20% on Sb1), 26% on Ba and 12% on Mg. Under 40 cm⁻¹ the fit can be off by tens of cm⁻¹, and can hide a weak instability. A mode can be low because its atoms are heavy, so these shares needn't show which atom is held most loosely.", "At 300 K its phonons are strongly damped. Heat then also shifts their frequencies, which is left out, and can change the value by a third or more.", "A separate calculation of its harmonic spectrum, by frozen waves, found no imaginary mode at its own wavevectors."]}, "run_times": {"this_property": ["Drawing of randomly displaced supercells: 1 s on 4 vCPUs (AMD EPYC).", "r²SCAN+rVV10 single point, 98 runs: from 7 s (40 atoms, 4 k-points) to 31 s (50 atoms, 20 k-points) on 16 vCPUs, summing to 19 min.", "r²SCAN+rVV10 single point, 2 runs (30 atoms, 4 k-points): 14 to 16 s each on 4 vCPUs (AMD EPYC).", "r²SCAN DFPT permittivity and Born charges with their ground state (10 atoms, 72 k-points, 484-point k-mesh for the density and further k-points of its own for the field's response): 78 s on 16 vCPUs (AMD EPYC).", "phono3py and FourPhonon, phonon Boltzmann transport with three-phonon scattering and randomly sampled four-phonon processes, after a fit of force constants to given forces (10 atoms, 845 three-phonon q-points): 3.5 min on 16 vCPUs (Intel Xeon).", "Together these used 6.5 vCPU-hours."]}}